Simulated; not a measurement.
{"formula": "Ca4Ga3Si", "space_group": "Pmm2", "property": "Bader charges", "method": {"name": "r²SCAN, with Bader's analysis of the density", "program": "our DFT code", "known_error": "In our tests on over 100 crystals, our DFT code's and VASP's mean charges of an element differed by 0.01 e in the median, and by about 0.3 e at most, in perchlorates, where our DFT code's match a calculation with all the electrons."}, "notes": ["Sites are numbered by element in the order of the structure's list, and are given only where an element's atoms differ by 0.05 e or more.", "A Bader charge is not an oxidation state: in a salt it's usually smaller, and in an alloy it also counts how the atoms share the space.", "Our own script averages the atoms' charges, and gives any maximum of the density on a bond between two like atoms of a non-metal or metalloid to those atoms.", "Electrons between the atoms, as in an electride, count as an atom's unless the density has a maximum there."], "structure": {"cell": {"a": 4.182, "b": 4.443, "c": 11.055}, "sites": [["Ca", "1a", 0, 0, 0], ["Ca", "1b", 0, 0.5, 0.499], ["Ca", "1c", 0.5, 0, 0.279], ["Ca", "1d", 0.5, 0.5, 0.7849], ["Ga", "1a", 0, 0, 0.7055], ["Ga", "1b", 0, 0.5, 0.206], ["Ga", "1c", 0.5, 0, 0.5769], ["Si", "1d", 0.5, 0.5, 0.0727]], "relaxed_in": "r²SCAN", "starting_structure": "a calculated one from the Alexandria database"}, "values": {"mean_charges_e": {"Ca": 1.35, "Ga": -1.28, "Si": -1.58}, "charges_of_unlike_sites_e": {"Ga1": -1.35, "Ga2": -1.14, "Ga3": -1.34}, "mean_basin_volumes_Å3": {"Ca": 15.9, "Ga": 35.0, "Si": 36.6}}, "ground_state": {"method": "r²SCAN", "program": "our DFT code", "energy_above_hull_meV_per_atom": 9, "magnetic_order": "none"}, "run_times": {"this_property": ["Our DFT code, r²SCAN single point with Bader charges (8 atoms, 432 k-points): 45 s on 4 vCPUs (AMD EPYC)."]}}